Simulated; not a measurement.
{"formula": "FePdCl5", "space_group": "C2/c", "property": "relaxed structure and formation energy", "method": {"name": "r²SCAN+U+rVV10 (U = 2.5 eV on Fe)", "program": "dft", "known_error": "On oxides and halides with a U in our tests, it missed measured formation enthalpies by 0.03 eV per atom and volumes by 2% on average. Its competing phases and elements may have used any of our builds. Put on one zero, their energies agreed within 0.13 meV per atom in nine of ten, but about one magnetic run in fifty ended in another state."}, "notes": ["A learned potential took the relaxation's first steps, and DFT finished it. No distortion of lower symmetry was looked for, except any that an order of spins or orbitals brings, so the crystal may be unstable against one.", "The hull is built from a list of measured and predicted phases of these elements, in the same method. Most of those were relaxed by a learned potential and then loosely by DFT, which in a few left the potential's cell as it was.", "The energies of the metals with a U, and of O₂, F₂ and Cl₂, each have a shift that is fitted to measured formation enthalpies.", "A label such as Cl1 counts that element's sites, in the structure's order.", "The formation energy is relative to Fe's fitted energy, fcc Pd (ferromagnetic in r²SCAN+rVV10, unlike the real metal; the moments lower that metal by about 10 meV per Pd atom) and Cl₂'s fitted energy.", "Our list of phases has no other structure of this formula, so none was compared.", "Its gap is called direct or indirect in the zone of the magnetic cell, which is twice as large as the crystal's primitive cell and folds its bands.", "In our tests on five chlorides and bromides, the gap in r²SCAN with a U was up to 1.5 eV too narrow.", "r²SCAN+U+rVV10 can choose the wrong magnetic order, or give one to a crystal that really has none."], "structure": {"cell": {"a": 8.591, "b": 11.45, "c": 8.282, "beta": 116.08}, "sites": [["Fe", "4e", 0, 0.3959, 0.25], ["Pd", "4a", 0, 0, 0], ["Cl", "4e", 0, 0.9076, 0.25], ["Cl", "8f", 0.0114, 0.2871, 0.4667], ["Cl", "8f", 0.2081, 0.461, 0.8398]], "relaxed_in": "r²SCAN+U+rVV10 (U = 2.5 eV on Fe)", "before_relaxation": {"source": "a calculated one from the Alexandria database", "space_group": "C2/c", "cell": {"a": 8.804, "b": 13.375, "c": 8.001, "beta": 116.42}, "sites": [["Fe", "4e", 0, 0.3914, 0.25], ["Pd", "4a", 0, 0, 0], ["Cl", "4e", 0, 0.9096, 0.25], ["Cl", "8f", 0.0092, 0.3006, 0.4757], ["Cl", "8f", 0.2058, 0.4863, 0.8451]]}}, "values": {"formation_energy_eV_per_atom": -0.768, "energy_above_hull_meV_per_atom": 107, "band_gap_eV": 1.01, "gap_is_direct": true, "least_direct_gap_eV": 1.01, "density_g_per_cm3": 3.08, "volume_Å3_per_atom": 26.13, "magnetic_order": "antiferromagnetic", "kind_of_order_is_decided_in_this_method": true, "net_moment_μB_per_formula_unit": 0.0, "dimensions_of_bonding": 2, "is_polar": false, "nearest_neighbours_Å": {"Fe–Cl": 2.15, "Pd–Cl": 2.31}, "neighbours": {"Fe": "4 Cl (2 at 2.15 and 2 at 2.29 Å) [FeCl₄ tetrahedron, angles 89 to 115°]", "Pd": "6 Cl (2 at 2.31, 2 at 2.33 and 2 at 3.30 Å) [PdCl₄ square]", "Cl1": "2 Pd at 2.33 Å (126° apart)", "Cl2": "1 Fe at 2.15 Å and 1 Pd at 3.30 Å (Fe–Cl–Pd 131°)", "Cl3": "1 Fe at 2.29 Å and 1 Pd at 2.31 Å (Fe–Cl–Pd 123°)"}, "lowest_mixture_of_other_formulas": [{"formula": "FeCl3", "space_group": "R-3", "share_of_atoms": 0.571, "formation_energy_eV_per_atom": -1.054, "structure_is_from": "the Materials Project"}, {"formula": "PdCl2", "space_group": "P2_1/c", "share_of_atoms": 0.429, "formation_energy_eV_per_atom": -0.637, "structure_is_from": "the Materials Project"}], "energy_above_that_mixture_meV_per_atom": 107}, "notes_on_the_results": {"notes": ["Through its 4 Cl, Fe shares corners with 4 Pd. Through its 6 Cl, Pd shares corners with 4 Fe and 2 Pd (Pd–Cl–Pd 126°).", "The strongest bonds, judged by their lengths, form layers, and the shortest contact between those is Cl–Cl at 3.27 Å.", "Occupations of the d shells' natural orbitals, out of 1 for each spin, with U = 2.5 eV on Fe: Fe, majority 1.00 × 2, 0.99 × 3 and minority 0.28, 0.24 × 2, 0.14, 0.10."]}, "run_times": {"relaxation_and_ground_state": ["The learned potential PET-OMat, first guess at the structure, which DFT may not use (14 atoms): 11 s on 4 vCPUs (AMD EPYC).", "r²SCAN+U+rVV10 single point, 2 runs (14 atoms, spin-polarised): 18 s (30 k-points) and 21 s (3×3×3 k-mesh) on 4 vCPUs (Intel Xeon).", "r²SCAN+U+rVV10 single point, 20 runs (spin-polarised): from 5 s (14 atoms, 36 k-points, light settings) to 36 s (28 atoms, 24 k-points, light settings) on 16 vCPUs (Intel Xeon), summing to 6.5 min.", "r²SCAN+U+rVV10 relaxation, 5 runs (spin-polarised): from 19 s (14 atoms, 63 k-points, 2 steps) to 65 s (28 atoms, 64 k-points, 3 steps) on 16 vCPUs (Intel Xeon), summing to 2.9 min.", "r²SCAN+U+rVV10 single point (14 atoms, 36 k-points, light settings): 38 s on 4 vCPUs (Intel Xeon).", "r²SCAN+U+rVV10 single point with band energies, 2 runs (28 atoms, 64 k-points, spin-polarised): 55 s (bands at 6 k-points) and 2.1 min (bands at 74 k-points) on 16 vCPUs (Intel Xeon).", "Together these used 3.4 vCPU-hours."]}}